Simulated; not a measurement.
{"what": "the Mg 2p and O 1s XPS lines at a defect", "defect": "Mg in place of Ga", "passivant": "H", "place": "3.9 Å into the amorphous InGaZnO₄ from interface 1, amorphous InGaZnO₄ under amorphous SiO₂", "stack": "amorphous SiO₂ on amorphous InGaZnO₄ (model 2)", "series": ["XPS lines: H beside an impurity on one Ga site of amorphous InGaZnO₄ (at Ga19) in a stack of amorphous SiO₂ on amorphous InGaZnO₄ (model 2), by the impurity"], "model": "The clean cell has 245 atoms and is 11.0 × 11.0 Å in the plane. It repeats 14 Å of amorphous InGaZnO₄ and 13 Å of amorphous SiO₂, with no vacuum. The periodic stack has 14 Å of amorphous InGaZnO₄ and 13 Å of amorphous SiO₂, with two abrupt interfaces and no hydrogen. Both glasses were melted and quenched together, with walls to keep their cations from mixing, on the learned potential NEP89, and then annealed on the learned potential PET-MAD, while a restraint kept the layers from polarising along the normal. This one was chosen from 8 that r²SCAN relaxed, by their energies, gaps, built-in fields and odd coordinations. r²SCAN aged it by keeping whichever of 280 local disturbances lowered it, and relaxed its atoms and its period at a fixed area. It is one model of many possible local structures.", "method": "XPS binding energies by ΔSCF in VASP 6.6.1, with plane waves to 420 eV and PAW potentials, in the screened hybrid HSE06, the meta-GGA r²SCAN and the GGA PBEsol, each self-consistent. A binding energy is the total energy with one core electron taken from one atom, less the ground state's, with the atoms held. The valence electrons relax about the hole. The hole is spherical and has no spin, and the other core electrons are frozen, so there are no multiplets, spin–orbit splittings, satellites or widths. The structures were relaxed beforehand in our DFT code's HSE06. The runs have the one k-point (¼, ¼, ¼). The electron leaves the cell, and the hole's periodic images are removed by this study's own solution of Komsa and Pasquarello's model, with the layers' calculated optical permittivities. That leaves a lone hole at its nearest interface, with the thick layer on each side going on for ever, and with any layer of under 8.5 Å between them as it is. No layer has free carriers. The defect has the lowest form that a search found near its site, from starts that were built by rule or proposed by learned potentials. It's named as it was built, and its bonds show what it became. Only a few of the added and near atoms have a hole. Most near ones were picked for a bond to an added atom or for the largest change of their potential in our DFT code, so they aren't typical. Each charge has the spin that a search for lower electronic states found in our DFT code, and keeps it with the hole. Of the charges that stayed at the defect, those given are up to three that HSE06 has lowest as the Fermi level crosses the upper half of the gap of amorphous InGaZnO₄, with the one at its top, and the neutral one of a bare O vacancy. None under −4 was tried, and those over +4 only for some impurities and added protons. The defect's own images are removed by that model too, with static permittivities, and its cell is lined up with the clean stack at the far atoms. The PAW files are Ga_d, H, In_d, Mg_GW, O, Si_GW and Zn. VASP's warning from BRMIX comes once, as a charged cell's run starts from neutral atoms' densities, and is harmless there. Where mixing didn't settle, a run went on by direct minimisation, and any error from FEXCP is that first try's.", "known_errors": "Against measurements, this study's HSE06 values (r²SCAN's at metals) were off on average by 0.32 eV (28.4%) in 55 shifts of atoms at interfaces or defects (with the right sign in 50 of the 51 of 0.3 eV or more), 0.33 eV (12.1%) in 16 shifts between layers (with the right sign in 16 of the 16 of 0.3 eV or more) and 0.42 eV (42% of a typical shift of 1 eV) in 38 lines counted from another element's or from a metal's Fermi level. Our marks are 25% with nine right signs in ten for each of the first two groups, and 0.5 eV for the third. By those, the first misses. Without GeO₂'s values, whose miss led us to change Ge's PAW file, the first group was 0.29 eV (26.6%) off, and the first misses. 49 more measured values have no calculated one. A measured peak's assignment to a bonding is itself often inferred, and some were measured on another shell, as Ga's and Ge's 3d. Of the shifts in the first two groups, O's 12 were 0.50 eV (32.1%) off. As a test of the frozen core, HSE06's shifts between gas molecules were set against all-electron ΔSCF in PySCF: Mg 2p was, in one shift, 0.18 eV (11%) too large; O 1s was, on average over 15 shifts, 0.02 eV (1%) off. In r²SCAN, a cell of twice the area moved six shifts in three clean stacks by up to 0.04 eV (4% of a shift of 1 eV), and a 4 × 4 mesh of k-points by up to 0.01. A shift between two layers includes this model's interface dipole. Its error can only be judged from the band offsets, which have the functional's own error too. In our DFT code's HSE06 its barrier for holes from amorphous InGaZnO₄ into amorphous SiO₂, as a mean over its interfaces, is 0.48 eV (30%) under one laboratory's measurement. Over this study's defects the size checks average 0.02, 0.03 and 0.07 eV at charges 0, ±1 and ±2 (about 9, 3 and 6% of the initial-state changes), though far-reaching forms have none. At ±3 and ±4, where few have one, the correction for the defect's images averages 0.4 eV (25%). No higher charge has one, so those are the least sure. ", "conventions": "A shift is positive where the binding energy is higher, and counts from a layer's mean line in the clean stack: O 1s from that of the amorphous InGaZnO₄. A mean line is that of the layer's regular inner atoms, with their mean initial state and the mean screening of up to three of them. A shift's initial-state part is that of the core's Kohn–Sham level in the ground state, and its final-state part is the rest, which comes from how the hole is screened. Each binding energy is calculated as a difference from the same line in a gas, and put on an absolute scale by the measured Mg 2p at 57.64 eV in Mg (as given in de Jesus Oliveira Araújo, J. Mol. Model., 32, 408, 2026) and O 1s at 539.9 eV in H₂O (as given in Huang, J. Chem. Theory Comput., 20, 7990, 2024). A shift uses no measured value. The valence edge of amorphous InGaZnO₄ is its bulk's, at the layer's middle in the clean stack, in each functional's own bands, and a crystal's includes spin–orbit coupling. Its distance from this cell's last filled level is our DFT code's, with r²SCAN's for PBEsol. A measurement from the Fermi level is higher by that level's height over the edge. An IAO charge is an atom's charge in our DFT code's intrinsic atomic orbitals, in HSE06, without the hole. Atoms keep their numbers in the clean stack. A depth counts from the plane that divides two layers, which an interface's own atoms can lie on either side of. Interface 1 is amorphous InGaZnO₄ under amorphous SiO₂. Interface 2 is amorphous InGaZnO₄ over amorphous SiO₂. Added atoms follow the last. A change is an atom's binding energy with the defect, less its own in the clean stack. Places in Å count from the defect's centre, with z across the layers.", "mean_lines_of_the_clean_stack": [{"line": "O 1s", "layer": "amorphous InGaZnO₄", "inner_atoms": 46, "of_which_a_hole_counts_in_the_mean": 3, "shift_eV": "the zero", "O 1s binding energy from the valence edge of amorphous InGaZnO₄, eV": {"HSE06": 527.93, "r²SCAN": 528.75, "PBEsol": 529.07}, "standard_deviation_of_their_initial_state_shifts_in_PBEsol_eV": 0.33, "slope_of_the_layer's_initial_state_shifts_along_z_in_PBEsol_eV_per_nm": -0.07, "part of the line that is screening by the other layers, in the continuum model, eV": 0.04}, {"line": "O 1s", "layer": "amorphous SiO₂", "inner_atoms": 34, "of_which_a_hole_counts_in_the_mean": 3, "shift_eV": {"HSE06": 1.82, "r²SCAN": 1.83, "PBEsol": 1.73}, "O 1s binding energy from the valence edge of amorphous InGaZnO₄, eV": {"HSE06": 529.75, "r²SCAN": 530.58, "PBEsol": 530.8}, "standard_deviation_of_their_initial_state_shifts_in_PBEsol_eV": 0.21, "slope_of_the_layer's_initial_state_shifts_along_z_in_PBEsol_eV_per_nm": -0.48, "part of the line that is screening by the other layers, in the continuum model, eV": -0.09}], "the_same_atoms_in_the_clean_stack": [{"atom": "O126", "place": "3.2 Å into the amorphous InGaZnO₄ from interface 1", "bonds_angstrom": {"Ga6": 1.784, "Zn48": 2.015, "In32": 2.085}, "bond_angles_degrees": [84, 113, 160], "iao_charge": -0.93, "O 1s shift, eV": {"HSE06": -0.35, "r²SCAN": -0.36, "PBEsol": -0.36}, "parts_of_PBEsol's_shift_eV": {"initial_state": -0.48, "final_state": 0.12}}, {"atom": "O106", "place": "2.3 Å into the amorphous InGaZnO₄ from interface 1", "bonds_angstrom": {"Ga19": 1.85, "Zn44": 1.925, "In33": 2.097}, "bond_angles_degrees": [98, 121, 125], "iao_charge": -0.98, "O 1s shift, eV": {"HSE06": 0.07, "r²SCAN": 0.06, "PBEsol": 0.05}, "parts_of_PBEsol's_shift_eV": {"initial_state": -0.13, "final_state": 0.18}}], "with_the_defect": [{"charge": "0", "net_spin_moment_mu_B": 0, "place": "3.3 Å into the amorphous InGaZnO₄ from interface 1", "new_bonds_angstrom": {"Ga6–O202": 2.06, "O106–Mg246": 1.96, "O107–Mg246": 1.96, "O126–H247": 0.97, "O127–Mg246": 1.93, "O202–Mg246": 2.02}, "atoms_with_a_hole": [{"atom": "Mg246", "which": "added", "place": "4.1 Å into the amorphous InGaZnO₄ from interface 1", "bonds_angstrom": {"O127": 1.929, "O106": 1.959, "O107": 1.963, "O202": 2.019}, "iao_charge": 1.66, "Mg 2p binding energy from the valence edge of amorphous InGaZnO₄, eV": {"HSE06": 47.11, "r²SCAN": 47.82, "PBEsol": 47.84}}, {"atom": "O126", "which": "bonded to the added H", "place": "3.1 Å into the amorphous InGaZnO₄ from interface 1", "bonds_angstrom": {"H247": 0.97, "Ga6": 1.981, "Zn48": 2.216, "In32": 2.241}, "iao_charge": -0.8, "O 1s shift, eV": {"HSE06": 1.75, "r²SCAN": 1.72, "PBEsol": 1.55}, "parts_of_PBEsol's_shift_eV": {"initial_state": 0.88, "final_state": 0.67}, "change_eV": {"HSE06": 2.1, "r²SCAN": 2.08, "PBEsol": 1.9}, "parts_of_PBEsol's_change_eV": {"initial_state": 1.35, "final_state": 0.55}}, {"atom": "O106", "which": "bonded to the added Mg", "place": "2.1 Å into the amorphous InGaZnO₄ from interface 1", "bonds_angstrom": {"Zn44": 1.904, "Mg246": 1.959, "In33": 2.067}, "bond_angles_degrees": [98, 115, 120], "iao_charge": -1.19, "O 1s shift, eV": {"HSE06": -0.57, "r²SCAN": -0.54, "PBEsol": -0.53}, "parts_of_PBEsol's_shift_eV": {"initial_state": -0.72, "final_state": 0.19}, "change_eV": {"HSE06": -0.63, "r²SCAN": -0.6, "PBEsol": -0.59}, "parts_of_PBEsol's_change_eV": {"initial_state": -0.59, "final_state": 0.0}}], "near_atoms_angstrom": {"O126": [-0.72, -0.75, 0.22], "O107": [0.87, -0.22, -1.76], "Ga6": [-1.57, 0.95, 0.75], "H247": [-1.19, -1.42, 0.74], "Mg246": [1.19, 1.42, -0.74], "In32": [1.07, -1.9, -0.5], "O106": [1.34, 1.54, 1.21], "O202": [-0.67, 2.19, -0.63], "Zn48": [-1.05, -0.83, -1.97], "O120": [-1.66, 0.22, 2.52], "O234": [2.93, -1.03, 0.38], "O131": [-3.32, 0.64, 0.09], "O111": [-2.76, -1.76, -1.65], "O222": [-0.98, -3.63, 0.34], "O127": [2.8, 1.99, -1.64], "Ga20": [-3.73, -1.16, -0.24], "O221": [-3.38, -2.05, 1.31], "In36": [-3.33, -1.02, 3.07], "In23": [-2.9, -4.1, 1.03]}, "PBEsol's initial-state changes of the near atoms' lines, with no hole, eV": {"O126 1s": 1.35, "O107 1s": -0.28, "Ga6 2p": 0.37, "In32 3d": 0.16, "O106 1s": -0.59, "O202 1s": 0.18, "Zn48 2p": 0.25, "O120 1s": -0.11, "O234 1s": 0.06, "O131 1s": 0.08, "O111 1s": 0.12, "O222 1s": -0.02, "O127 1s": -0.52, "Ga20 2p": 0.13, "O221 1s": 0.15, "In36 3d": 0.0, "In23 3d": -0.02}}], "agreement_of_the_functionals_on_the_changes": {"margin": 0.1, "all methods": {"on_each_atom's_sign": {"agree": 2, "disagree": 0}, "on_each_pair's_order": {"agree": 1, "disagree": 0}}, "r²SCAN against HSE06": {"on_each_atom's_sign": {"agree": 2, "disagree": 0}, "on_each_pair's_order": {"agree": 1, "disagree": 0}, "mean_difference": 0.005, "mean_absolute_difference_as_percent_of_the_mean_size": 1.8, "mean_absolute_difference_in_changes_between_atoms_as_percent_of_their_mean_size": 1.8}, "PBEsol against HSE06": {"on_each_atom's_sign": {"agree": 2, "disagree": 0}, "on_each_pair's_order": {"agree": 1, "disagree": 0}, "mean_difference": -0.08, "mean_absolute_difference_as_percent_of_the_mean_size": 8.8, "mean_absolute_difference_in_changes_between_atoms_as_percent_of_their_mean_size": 8.8}}, "median minutes for one hole on 32 CPUs, with each functional starting from the last one's orbitals": {"PBEsol": 6.5, "r²SCAN": 6.1, "HSE06": 66.6}, "run_times": ["single points of the ground state in VASP, in PBEsol, then r²SCAN, then HSE06, 2 runs (245 to 246 atoms): 4,567 to 5,019 s each on 32 vCPUs (AMD EPYC, Intel Xeon).", "single points with a core hole in VASP, in PBEsol, then r²SCAN, then HSE06, 11 runs (245 to 246 atoms): 3,062 to 6,023 s each on 32 vCPUs (AMD EPYC, Intel Xeon)."]}